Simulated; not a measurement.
{"formula": "HfV2O6", "space_group": "C2/m", "property": "surface energy and band edges", "of": {"face": "(0 1 0)", "termination": "HfV2O6, with HfV2O6 at 1.69 Å beneath it as cut"}, "method": {"name": "r²SCAN+U (U = 1 eV on V) on a slab, with HSE06 for the band edges that are marked so", "program": "dft", "known_error": "Magnets with a gap are untested, and on ten faces of other crystals ionisation energies were on average 0.8 eV too low in r²SCAN and 0.4 eV off in HSE06, and up to 1.7 and 1.1 too low. No slab in those tests had a U."}, "notes": ["The slab was started in the crystal's magnetic order, and no other was tried at the face.", "The moments are sizes, for each element's outermost atoms, however deep those lie. Each is within a sphere whose radius is about 0.4 of its atom's shortest bond, so a change in that bond at the face changes the value by that alone.", "The cut breaks 5.5 Hf–O (2.12 Å) and 5.5 V–O (1.89 Å) bonds per nm², for the two new faces together.", "The slab is bare and stoichiometric. A learned potential (PET-OMat) chose its cut and starting positions, from which r²SCAN+U relaxed it, with its middle held. A reconstruction may have been missed.", "The values leave out spin–orbit coupling.", "The remaining notes are on the crystal's structure and ground state.", "r²SCAN+U can choose the wrong magnetic order, or give one to a crystal that really has none.", "A U can give moments to a compound with one d electron that really has none, as it does the metal SrVO₃, and VO₂, whose ions really pair."], "caution": "Some of these results are doubtful; see the notes after them.", "values": {"surface_energy_J_per_m2": 1.06, "ionisation_energy_eV": 5.66, "electron_affinity_eV": 4.25, "ionisation_energy_hse06_eV": 6.7, "electron_affinity_hse06_eV": 3.74, "gap_at_face_eV": 1.41, "tensile_surface_stress_averaged_over_directions_N_per_m": 1.3, "outer_atoms_move_out_from_slab_middle_A": {"O": {"least": -0.1, "greatest": 0.4}, "V": -0.03, "Hf": -0.28}, "moment_within_spheres_of_topmost_atoms_μB": {"V": 0.71}, "their_moment_within_spheres_in_the_crystal_μB": {"V": 0.73}}, "structure": {"cell": {"a": 10.33, "b": 3.385, "c": 7.069, "beta": 97.7}, "sites": [["Hf", "2a", 0, 0, 0], ["V", "4i", 0.2534, 0, 0.677], ["O", "4i", 0.1188, 0, 0.7857], ["O", "4i", 0.1926, 0, 0.4003], ["O", "4i", 0.397, 0, 0.8784]], "relaxed_in": "r²SCAN+U (U = 1 eV on V)", "starting_structure": "a calculated one from the Alexandria database", "slab": {"atoms": 180, "thickness_A": 16.9, "surface_cell": {"a": 10.33, "b": 14.14, "gamma": 97.7}}}, "ground_state": {"method": "r²SCAN+U", "program": "dft", "energy_above_hull_meV_per_atom": 57, "magnetic_order": "antiferromagnetic"}, "notes_on_the_results": {"notes": ["In HSE06 the crystal and the slab may have their open shells in different states, so its band edges are less sure.", "In the slab's middle, the orbitals that have a U started from the crystal's own filling. Near its faces they went on from a thinner slab's, which had started from that too. The free atoms were slightly shaken. Some or all of the outer V ions ended in another filling than the crystal's. The outer ions' other fillings weren't searched, and one may lie lower."]}, "run_times": {"this_property": ["The learned potential PET-OMat, first guess at the structure, which DFT may not use (18 atoms): 13 s on 4 vCPUs (AMD EPYC).", "The learned potential PET-OMat, screening and relaxations of candidate slabs, 5 runs: from 7 s (at most 96 atoms) to 13 min (at most 96 atoms, 12 faces) on 16 vCPUs (AMD EPYC), summing to 26 min.", "r²SCAN+U relaxation in a fixed cell, 9 runs (spin-polarised): from 32 s (18 atoms, 60 k-points, 6 steps) to 39 min (126 atoms, 4 k-points, cell with vacuum, 12 steps) on 16 vCPUs (Intel Xeon), summing to 73 min.", "r²SCAN+U single point, 9 runs (spin-polarised): from 10 s (18 atoms, 72 k-points) to 8.6 min (54 atoms, 64 k-points, cell with vacuum) on 16 vCPUs, summing to 23 min.", "r²SCAN+U single point, 3 runs (18 atoms, spin-polarised): from 37 s (60 k-points) to 42 s (12 k-points, cell with vacuum) on 4 vCPUs (Intel Xeon), summing to 2.0 min.", "r²SCAN+U single point with band energies, 2 runs (spin-polarised, cell with vacuum): 3.0 min (36 atoms, 24 k-points, bands at 53 k-points) and 23 min (180 atoms, 4 k-points, bands at 14 k-points) on 16 vCPUs (Intel Xeon).", "r²SCAN+U single point with band energies (18 atoms, 36 k-points, bands at 1 k-point, spin-polarised): 20 s on 4 vCPUs (Intel Xeon).", "HSE06 single point with band energies (18 atoms, 36 k-points, bands at 2 k-points, spin-polarised): 38 s on 16 vCPUs (AMD EPYC).", "HSE06 single point (18 atoms, 12 k-points, spin-polarised, cell with vacuum): 4.8 min on 16 vCPUs (Intel Xeon).", "HSE06 single point (126 atoms, 2 k-points, spin-polarised, cell with vacuum): 4.8 h on 32 vCPUs (Intel Xeon).", "Together these used 194 vCPU-hours.", "These runs were for 3 cuts of its faces together."]}}